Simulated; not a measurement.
{"formula": "Rb3IrH6", "space_group": "Fm-3m", "property": "orbital make-up of the electronic states", "method": {"name": "r²SCAN, with Löwdin's projections of the states", "program": "our DFT code", "known_error": "In our tests on 61 crystals, our DFT code and VASP agreed within 0.05 eV on a centre and 1 point on a share nine times in ten, but another choice of orbitals often changes a share by 10 to 60% of itself, and typically moves a centre by 0.1 eV, or by 0.3 for an early metal's d and 0.7 for a metal's p."}, "notes": ["Our DFT code projects the states on free atoms' orbitals, made orthogonal by Löwdin's method, and our own script averages over energy, so counts and shares are approximate.", "A shell's centre is the mean energy of the middle 80% of its filled states, over all its element's atoms, and its marks are the means around their 10% and 90% points. Its count includes its share of the bonds, so a formally empty shell has one too.", "Energies are from the valence-band top, and states are counted down to −12 eV, or −17 for Rb 4p. A shell may have gaps between its marks, so its centre is a mean and needn't be a level. Weight in a distant band can pull a mark far out, and the centre too.", "The shares of the highest filled and the lowest empty state are means over any states that are degenerate with them. Those within 0.3 eV can differ, since a flatter band nearby can outweigh that state.", "These states are calculated without spin–orbit coupling, which would split Ir 5d and Rb 4p.", "The remaining notes are on the crystal's structure and ground state.", "The gap in r²SCAN is typically 20 to 30% too narrow, by our tests.", "With spin–orbit coupling a gap in r²SCAN is usually too narrow, so it needn't be nearer the real one than the gap without."], "caution": "Some of these results are doubtful; see the notes after them.", "structure": {"cell": {"a": 8.681}, "sites": [["Rb", "4a", 0, 0, 0], ["Rb", "8c", 0.25, 0.25, 0.25], ["Ir", "4b", 0.5, 0.5, 0.5], ["H", "24e", 0.3071, 0, 0]], "relaxed_in": "r²SCAN", "starting_structure": "a calculated one from the Alexandria database"}, "values": {"filled_shells": {"Rb 4p": {"electrons_per_atom": 6.0, "centre_eV": -10.78, "lower_mark_eV": -11.4, "upper_mark_eV": -10.4}, "Ir 5d": {"electrons_per_atom": 8.2, "centre_eV": -0.93, "lower_mark_eV": -3.9, "upper_mark_eV": 0.0}, "H 1s": {"electrons_per_atom": 1.3, "centre_eV": -2.3, "lower_mark_eV": -5.0, "upper_mark_eV": -1.2}}, "shares_within_0.3_eV_of_the_valence_band_top_percent": {"Ir 5d": 97, "the rest": 3}, "shares_within_0.3_eV_of_the_conduction_band_bottom_percent": {"Ir 5d": 24, "H 1s": 19, "the rest": 57}, "shares_of_the_highest_filled_state_percent": {"Ir 5d": 98, "the rest": 2}, "shares_of_the_lowest_empty_state_percent": {"Ir 5d": 25, "H 1s": 16, "the rest": 59}}, "ground_state": {"method": "r²SCAN", "program": "our DFT code", "energy_above_hull_meV_per_atom": 0, "magnetic_order": "none"}, "notes_on_the_results": {"notes": ["The highest energy at which Rb 4p holds most of the states is −10.41 eV, and the next band begins 4.80 eV above that.", "The rest of the states lies in shells that aren't named, such as most elements' outer s, or in no orbital, as between the atoms. At the conduction-band bottom it is so large that the named shells are a poor description. Most metals' empty p shells aren't projected on, so their neighbours' counts and shares take in part of that weight."]}, "run_times": {"this_property": ["Our DFT code, r²SCAN single point with density of states (10 atoms, 5×5×5 k-mesh, 11×11×11 k-mesh for the density of states): 4 s on 16 vCPUs (Intel Xeon)."]}}